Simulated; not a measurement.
{"material": "amorphous SiO₂/largely crystalline HfO₂ with an oxide layer of 75% Tb and 25% Sc", "family": "dipole layers between amorphous silica and largely crystalline hafnia", "design": {"dopant": "Sc", "codopant": "Tb", "share": 75}, "added_cations_1e14_per_cm2": {"Sc": 1.81, "Tb": 5.44}, "method": "Learned potentials made this structure. NEP89 quenched the two films, and PET-MAD relaxed them, and then, with every mass set to 25 u, melted the middle of the stack at 5000 K, held it at 3200 K for 4.5 ps, cooled it to 1400 K in 9 ps and then to 100 K, and relaxed it. r²SCAN in our DFT code at 500 eV (PAW, Γ point, dipole correction) then relaxed it for up to 12 steps, towards 0.12 eV/Å. Atoms tagged 0 stayed where the potentials put them, and those tagged 2 moved as one body. The undoped stacks' and crystalline oxides' values were calculated beforehand in our DFT code, with the same PAW files. A threshold shift is the vacuum step of a blank, which is the same stack with a layer of HfO₂, less this stack's. The learned potential is poor for open 4f shells, so it melted Y in place of Tb, and only the DFT relaxation tells the two apart. There Tb is trivalent, with its 4f electrons held in the core, so their levels are left out of the gap.", "check_against_measurements": "This method missed its check: for six elements, differences between mean shifts were 0.32 V off, where 0.25 was allowed and predicting no change gives 0.44. That supports a large change's direction, and not its size. The other quantities are unchecked. Measured with Sc alone, in other stacks: −0.05 V for a whole film of its oxide, with fixed charge taken out (Adachi et al., ECS Transactions 11(4), 157, 2007). No measured shift was compared for Tb.", "limits": "There is no silicon channel, gate metal or fixed charge, and the layer was put at the interface by hand. The potentials have no explicit long-range electrostatics. PET-MAD's energies favour large dipoles more than r²SCAN's do, so it probably exaggerates differences between layers. The slab's free faces can set its gap. The melt's height is fixed by an assumed volume for each oxide, which the added thickness mostly repeats.", "note": "This is one small glass. Its step scatters from glass to glass by 0.6 to 1.2 V, depending on the layer, so only the mean of many is a prediction. A state's shares are as our DFT code divides it among the atoms, and another division would give other shares.", "caution": "Some of these results are doubtful; see the notes after them.", "zero_of_the_shifts": "The blank only adds HfO₂ to HfO₂, which should shift nothing, yet its vacuum step lies 0.26 ± 0.05 V from that of the stack with no layer, for an unknown cause. So the zero of these shifts is unsure by about that much, and those from the blank were mostly more negative than the measured ones. This layer's mean shift is negative from the blank and positive from the stack with no layer, so the calculation doesn't show which way it moves a threshold.", "threshold_shift_of_all_cells_V": {"mean": -0.254, "standard_error": 0.078, "cells": 127, "mean_from_the_stack_with_no_layer": 0.014}, "r2SCAN": {"vacuum_step_hafnia_less_silica_eV": -0.273, "slab_gap_eV": 3.628, "highest_filled_state_shares": {"O": 0.95, "Si": 0.0, "Hf": 0.04, "Tb": 0.01, "Sc": 0.0}, "lowest_empty_state_shares": {"O": 0.58, "Si": 0.07, "Hf": 0.03, "Tb": 0.31, "Sc": 0.01}, "threshold_shift_V": -0.612, "largest_force_left_eV_per_angstrom": 0.11, "dopants": {"Sc": {"effective_coordination_number": 4.22, "oxygen_bond_angstrom": 2.03, "share_of_its_oxygens_on_Si": 0.11, "share_of_its_oxygens_on_Hf": 0.89}, "Tb": {"effective_coordination_number": 4.81, "oxygen_bond_angstrom": 2.261, "share_of_its_oxygens_on_Si": 0.48, "share_of_its_oxygens_on_Hf": 0.57}}, "Si_O_Si_bridges": 41, "oxygens_on_one_Si": 14, "O_O_bonds": 0}, "structure_from_the_learned_potentials": {"cell_angstrom": [10.5, 10.5, 29.0], "elements": "O Si O O O O Si O O O Si O O Si O O Si Si Si O O Si O O O Si Si O Si O O O Si O O Si Si O O Si O Si O Si O O O O Si Si O O Si O O Si O O Si O O O O O O O Si O O O Si O O O Hf O O O O O Hf O O Hf O O Hf O O O Hf O O O Hf O O O Hf O Hf O O O O O O O O O O O Hf O O Hf Hf Hf O O Hf O O Hf Hf Hf Hf Hf Hf Hf O O O Hf Hf Hf O O O O O O Hf O Tb O O O O Tb Sc Tb O Tb Sc O Tb O O O O Tb O O", "tags": "01001000101100110111010010110011010010011000100000010010000101110110111111221222111211221221211221211122211212222211212222212122211111112111121211111111111111111111", "positions_angstrom": [[7.891, 5.193, 6.309], [9.309, 1.473, 10.398], [6.822, 0.282, 8.038], [1.609, 0.13, 7.989], [3.86, 2.791, 9.693], [0.536, 1.276, 5.867], [8.693, 3.921, 6.973], [8.406, 7.182, 8.01], [5.18, 1.318, 12.087], [0.491, 7.145, 7.902], [8.365, 4.954, 9.952], [7.826, 1.876, 9.856], [2.058, 3.404, 5.359], [9.74, 7.282, 8.948], [9.535, 6.131, 10.077], [3.393, 9.816, 11.932], [4.563, 2.6, 8.247], [3.403, 4.044, 10.648], [6.014, 7.724, 13.125], [6.88, 5.535, 9.642], [5.439, 8.671, 7.742], [7.688, 0.937, 15.421], [3.94, 5.146, 5.22], [1.858, 6.798, 5.629], [2.326, 7.824, 9.643], [4.308, 0.776, 5.918], [8.905, 7.269, 13.46], [2.4, 3.638, 11.854], [6.03, 9.64, 8.892], [7.02, 7.79, 5.836], [8.743, 8.182, 12.067], [4.874, 4.589, 11.226], [7.302, 1.797, 8.304], [9.875, 8.687, 9.772], [4.41, 7.724, 5.474], [0.564, 7.515, 6.306], [8.57, 9.077, 10.771], [9.622, 7.086, 5.678], [4.414, 2.258, 5.17], [5.693, 5.917, 10.65], [8.18, 1.351, 13.836], [1.221, 1.483, 8.791], [6.127, 2.892, 8.345], [3.434, 6.524, 5.956], [9.839, 8.052, 14.507], [3.928, 3.719, 7.293], [5.436, 10.142, 5.561], [4.317, 1.161, 7.51], [8.194, 6.815, 6.429], [3.628, 3.622, 5.704], [8.135, 2.38, 7.02], [9.069, 7.475, 17.686], [0.884, 2.815, 6.288], [3.536, 6.479, 7.566], [10.109, 1.297, 9.002], [1.424, 10.497, 6.367], [8.848, 4.271, 8.533], [2.868, 0.084, 5.631], [5.616, 8.594, 6.125], [8.231, 4.146, 11.336], [0.703, 9.109, 6.048], [5.91, 9.232, 12.476], [6.276, 6.665, 11.921], [5.014, 10.169, 10.009], [10.112, 3.799, 6.199], [2.721, 5.206, 9.752], [3.253, 6.638, 9.15], [1.507, 2.741, 7.804], [4.695, 6.887, 9.866], [7.242, 8.973, 9.856], [4.938, 10.271, 11.663], [3.48, 4.482, 15.372], [3.199, 0.504, 20.26], [6.588, 8.42, 19.366], [10.117, 0.697, 22.301], [8.369, 10.081, 22.014], [0.517, 0.84, 19.571], [6.617, 9.759, 23.826], [8.368, 7.358, 21.822], [8.365, 2.108, 21.814], [7.728, 4.197, 16.021], [3.638, 5.868, 17.915], [10.035, 3.376, 20.21], [4.866, 8.612, 23.403], [5.012, 3.339, 17.776], [10.051, 2.389, 11.427], [1.366, 8.614, 23.406], [1.366, 4.835, 22.016], [7.906, 2.27, 16.304], [4.866, 10.082, 22.011], [8.366, 3.359, 23.4], [9.682, 5.924, 19.839], [8.367, 4.833, 22.014], [3.592, 8.998, 16.229], [1.364, 9.57, 19.741], [3.118, 2.066, 23.77], [3.121, 7.318, 23.779], [3.226, 8.481, 19.379], [6.616, 5.946, 22.305], [0.68, 2.142, 13.845], [10.25, 8.621, 16.442], [0.99, 10.132, 12.625], [4.864, 4.834, 22.015], [6.613, 7.318, 23.774], [6.616, 2.067, 23.768], [3.163, 3.231, 19.568], [8.906, 10.353, 15.726], [4.863, 7.359, 21.819], [3.449, 0.5, 14.346], [4.864, 2.108, 21.814], [10.113, 2.065, 23.773], [1.366, 10.083, 22.014], [3.116, 0.697, 22.299], [1.363, 7.361, 21.824], [8.219, 4.6, 18.017], [8.263, 4.165, 19.99], [8.368, 8.611, 23.405], [3.101, 3.828, 17.219], [3.115, 9.76, 23.826], [1.363, 2.11, 21.816], [4.865, 3.359, 23.4], [10.118, 9.758, 23.83], [10.114, 7.316, 23.782], [10.192, 5.522, 17.617], [10.116, 5.949, 22.308], [1.229, 2.644, 19.691], [1.365, 3.361, 23.402], [6.618, 0.696, 22.298], [3.115, 5.949, 22.307], [4.248, 0.458, 16.283], [1.151, 9.136, 17.83], [0.95, 9.906, 15.266], [6.234, 0.638, 20.272], [8.481, 7.659, 19.674], [5.026, 9.54, 19.77], [4.909, 2.12, 19.514], [6.616, 4.507, 23.828], [7.026, 5.941, 20.19], [4.662, 7.304, 13.918], [6.423, 3.412, 19.873], [7.34, 7.418, 14.032], [10.116, 4.506, 23.83], [10.258, 0.402, 14.037], [3.114, 4.507, 23.83], [5.674, 5.324, 18.515], [2.973, 1.877, 16.812], [6.558, 4.024, 14.208], [9.539, 5.843, 13.112], [1.873, 1.202, 10.237], [1.6, 9.532, 10.543], [5.061, 5.381, 14.828], [2.718, 9.06, 14.192], [8.999, 0.077, 11.197], [2.533, 1.504, 12.648], [2.757, 7.679, 17.574], [0.968, 6.877, 16.735], [6.888, 2.728, 12.535], [9.531, 4.901, 15.826], [6.142, 0.503, 15.508], [10.043, 8.816, 20.105], [1.091, 4.044, 17.987], [0.062, 4.019, 12.683], [6.239, 5.55, 16.397], [4.868, 0.34, 18.223]]}, "structure_after_r2SCAN": {"cell_angstrom": [10.5, 10.5, 29.0], "elements": "O Si O O O O Si O O O Si O O Si O O Si Si Si O O Si O O O Si Si O Si O O O Si O O Si Si O O Si O Si O Si O O O O Si Si O O Si O O Si O O Si O O O O O O O Si O O O Si O O O Hf O O O O O Hf O O Hf O O Hf O O O Hf O O O Hf O O O Hf O Hf O O O O O O O O O O O Hf O O Hf Hf Hf O O Hf O O Hf Hf Hf Hf Hf Hf Hf O O O Hf Hf Hf O O O O O O Hf O Tb O O O O Tb Sc Tb O Tb Sc O Tb O O O O Tb O O", "tags": "01001000101100110111010010110011010010011000100000010010000101110110111111221222111211221221211221211122211212222211212222212122211111112111121211111111111111111111", "positions_angstrom": [[7.891, 5.193, 6.309], [9.342, 1.542, 10.352], [6.822, 0.282, 8.038], [1.609, 0.13, 7.989], [3.87, 2.834, 9.688], [0.536, 1.276, 5.867], [8.693, 3.921, 6.973], [8.406, 7.182, 8.01], [5.088, 1.46, 11.983], [0.491, 7.145, 7.902], [8.414, 4.963, 9.968], [7.851, 1.939, 9.833], [2.058, 3.404, 5.359], [9.74, 7.282, 8.948], [9.598, 6.122, 10.067], [3.39, 9.884, 11.905], [4.563, 2.6, 8.247], [3.423, 4.099, 10.631], [6.022, 7.973, 13.082], [6.934, 5.574, 9.733], [5.439, 8.671, 7.742], [7.646, 1.287, 15.337], [3.94, 5.146, 5.22], [1.858, 6.798, 5.629], [2.362, 7.858, 9.624], [4.308, 0.776, 5.918], [8.906, 7.488, 13.43], [2.393, 3.762, 11.821], [6.03, 9.64, 8.892], [7.02, 7.79, 5.836], [8.689, 8.232, 11.963], [4.901, 4.634, 11.218], [7.302, 1.797, 8.304], [9.861, 8.717, 9.719], [4.41, 7.724, 5.474], [0.564, 7.515, 6.306], [8.573, 9.16, 10.708], [9.622, 7.086, 5.678], [4.414, 2.258, 5.17], [5.707, 5.986, 10.683], [8.128, 1.613, 13.728], [1.221, 1.483, 8.791], [6.127, 2.892, 8.345], [3.434, 6.524, 5.956], [9.804, 8.461, 14.345], [3.928, 3.719, 7.293], [5.436, 10.142, 5.561], [4.317, 1.161, 7.51], [8.194, 6.815, 6.429], [3.628, 3.622, 5.704], [8.135, 2.38, 7.02], [8.898, 7.915, 17.52], [0.884, 2.815, 6.288], [3.536, 6.479, 7.566], [10.112, 1.246, 8.956], [1.424, 10.497, 6.367], [8.848, 4.271, 8.533], [2.868, 0.084, 5.631], [5.616, 8.594, 6.125], [8.33, 4.182, 11.375], [0.703, 9.109, 6.048], [5.988, 9.435, 12.352], [6.169, 6.763, 11.988], [4.994, 10.229, 9.954], [10.112, 3.799, 6.199], [2.756, 5.249, 9.726], [3.286, 6.673, 9.144], [1.507, 2.741, 7.804], [4.745, 6.92, 9.821], [7.24, 8.993, 9.821], [4.903, 10.406, 11.601], [3.364, 5.009, 15.19], [3.091, 1.298, 20.066], [6.455, 9.072, 19.171], [10.008, 1.462, 22.107], [8.26, 10.845, 21.82], [0.321, 1.391, 19.579], [6.508, 10.523, 23.632], [8.259, 8.122, 21.628], [8.255, 2.872, 21.62], [7.636, 4.561, 15.973], [3.538, 6.397, 17.768], [9.958, 3.975, 19.841], [4.757, 9.376, 23.209], [4.97, 3.862, 17.551], [10.205, 2.495, 11.234], [1.256, 9.378, 23.213], [1.256, 5.599, 21.822], [7.94, 2.623, 16.186], [4.757, 10.846, 21.817], [8.256, 4.123, 23.206], [9.574, 6.52, 19.722], [8.258, 5.597, 21.82], [3.523, 9.426, 16.22], [1.161, 10.096, 19.671], [3.008, 2.831, 23.576], [3.012, 8.082, 23.585], [3.09, 9.111, 19.341], [6.507, 6.711, 22.111], [0.578, 2.277, 13.73], [10.166, 9.01, 16.373], [0.959, 10.244, 12.562], [4.755, 5.598, 21.821], [6.504, 8.083, 23.58], [6.506, 2.831, 23.574], [3.068, 3.881, 19.294], [8.807, 10.648, 15.648], [4.753, 8.123, 21.625], [3.41, 0.738, 14.228], [4.755, 2.872, 21.62], [10.004, 2.83, 23.579], [1.256, 10.847, 21.82], [3.007, 1.462, 22.105], [1.254, 8.125, 21.63], [8.08, 5.086, 17.924], [8.148, 4.72, 19.914], [8.258, 9.375, 23.211], [3.017, 4.342, 17.036], [3.006, 10.524, 23.633], [1.254, 2.874, 21.623], [4.756, 4.123, 23.206], [10.009, 10.522, 23.636], [10.004, 8.08, 23.588], [10.074, 5.944, 17.546], [10.006, 6.713, 22.114], [1.165, 3.166, 19.478], [1.255, 4.125, 23.208], [6.509, 1.46, 22.105], [3.006, 6.713, 22.113], [4.162, 0.904, 16.149], [1.008, 9.621, 17.764], [0.905, 10.233, 15.197], [6.14, 1.3, 20.089], [8.302, 8.227, 19.466], [4.917, 10.165, 19.657], [4.796, 2.729, 19.316], [6.506, 5.271, 23.634], [6.925, 6.596, 20.003], [4.644, 7.685, 13.88], [6.278, 4.064, 19.739], [7.337, 7.658, 13.989], [10.006, 5.27, 23.636], [10.157, 0.529, 13.921], [3.005, 5.271, 23.636], [5.601, 5.874, 18.326], [2.927, 2.387, 16.581], [6.477, 4.275, 14.153], [9.559, 6.064, 13.127], [1.922, 1.231, 10.201], [1.594, 9.568, 10.532], [5.031, 5.723, 14.654], [2.694, 9.262, 14.18], [9.015, 0.152, 11.164], [2.417, 1.622, 12.527], [2.639, 8.193, 17.572], [0.861, 7.32, 16.68], [6.734, 2.912, 12.532], [9.404, 5.328, 15.765], [6.078, 0.933, 15.392], [9.865, 9.366, 19.926], [1.022, 4.499, 17.735], [-0.016, 4.146, 12.621], [6.179, 5.984, 16.204], [4.751, 0.888, 18.079]]}, "notes_on_the_results": {"known_limit": "Where our DFT code holds a lanthanide's 4f shell in the core, it uses pslibrary's PAW files with an added f projector. That projector was set by agreement with VASP, so a repeat in VASP isn't wholly independent. "}, "run_times": ["melt and quench of 2 cells with the learned potential PET-MAD, 64 runs (164 atoms): 1,965 to 4,419 s each on 4 vCPUs (AMD EPYC, Intel Xeon).", "r²SCAN relaxation in our DFT code, 128 runs (164 atoms): 109 to 863 s each on 16 vCPUs (AMD EPYC, Intel Xeon).", "HSE06 single point in our DFT code, 4 runs (164 atoms): 542 to 845 s each on 16 vCPUs (AMD EPYC, Intel Xeon)."]}